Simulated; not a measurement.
{"material": "amorphous SiO₂/largely crystalline HfO₂ with an oxide layer of 75% Nd and 25% Mo", "family": "dipole layers between amorphous silica and largely crystalline hafnia", "design": {"dopant": "Nd", "codopant": "Mo", "share": 25}, "added_cations_1e14_per_cm2": {"Mo": 1.81, "Nd": 5.44}, "method": "Learned potentials made this structure. NEP89 quenched the two films, and PET-MAD relaxed them, and then, with every mass set to 25 u, melted the middle of the stack at 5000 K, held it at 3200 K for 4.5 ps, cooled it to 1400 K in 9 ps and then to 100 K, and relaxed it. r²SCAN in our DFT code at 500 eV (PAW, Γ point, dipole correction) then relaxed it for up to 12 steps, towards 0.12 eV/Å. Atoms tagged 0 stayed where the potentials put them, and those tagged 2 moved as one body. The undoped stacks' and crystalline oxides' values were calculated beforehand in our DFT code, with the same PAW files. A threshold shift is the vacuum step of a blank, which is the same stack with a layer of HfO₂, less this stack's. The learned potential is poor for open 4f shells, so it melted La in place of Nd, and only the DFT relaxation tells the two apart. There Nd is trivalent, with its 4f electrons held in the core, so their levels are left out of the gap.", "check_against_measurements": "This method missed its check: for six elements, differences between mean shifts were 0.32 V off, where 0.25 was allowed and predicting no change gives 0.44. That supports a large change's direction, and not its size. The other quantities are unchecked. No measured shift was compared for Mo. No measured shift was compared for Nd.", "limits": "There is no silicon channel, gate metal or fixed charge, and the layer was put at the interface by hand. The potentials have no explicit long-range electrostatics. PET-MAD's energies favour large dipoles more than r²SCAN's do, so it probably exaggerates differences between layers. The slab's free faces can set its gap. The melt's height is fixed by an assumed volume for each oxide, which the added thickness mostly repeats.", "note": "This is one small glass. Its step scatters from glass to glass by 0.6 to 1.2 V, depending on the layer, so only the mean of many is a prediction. A state's shares are as our DFT code divides it among the atoms, and another division would give other shares.", "caution": "Some of these results are doubtful; see the notes after them.", "zero_of_the_shifts": "The blank only adds HfO₂ to HfO₂, which should shift nothing, yet its vacuum step lies 0.26 ± 0.05 V from that of the stack with no layer, for an unknown cause. So the zero of these shifts is unsure by about that much, and those from the blank were mostly more negative than the measured ones.", "threshold_shift_of_all_cells_V": {"mean": -0.444, "standard_error": 0.076, "cells": 126, "mean_from_the_stack_with_no_layer": -0.181}, "r2SCAN": {"vacuum_step_hafnia_less_silica_eV": -1.08, "slab_gap_eV": 3.236, "highest_filled_state_shares": {"O": 0.95, "Si": 0.0, "Hf": 0.04, "Nd": 0.0, "Mo": 0.0}, "lowest_empty_state_shares": {"O": 0.41, "Si": 0.0, "Hf": 0.01, "Nd": 0.04, "Mo": 0.55}, "threshold_shift_V": -0.149, "largest_force_left_eV_per_angstrom": 0.217, "dopants": {"Mo": {"effective_coordination_number": 3.99, "oxygen_bond_angstrom": 1.763, "share_of_its_oxygens_on_Si": 0.0, "share_of_its_oxygens_on_Hf": 0.38}, "Nd": {"effective_coordination_number": 5.77, "oxygen_bond_angstrom": 2.389, "share_of_its_oxygens_on_Si": 0.29, "share_of_its_oxygens_on_Hf": 0.55}}, "Si_O_Si_bridges": 45, "oxygens_on_one_Si": 6, "O_O_bonds": 0}, "structure_from_the_learned_potentials": {"cell_angstrom": [10.5, 10.5, 30.0], "elements": "O Si O O Si Si O O O O O Si O Si O Si O O Si O O O O Si Si O Si O Si O Si O O O Si Si O O Si O O O Si O Si O Si Si Si O O O Si Si O O O Si O O O O O O O Si O O O O O O O O O Hf Hf O O O O O O O O Hf O O O O O O O Hf O O O O O O Hf Hf O O O O Hf O Hf Hf O O O Hf Hf O O O O Hf O O O Hf O Hf O O O Hf Hf Hf O Hf O Hf O Hf Hf Hf Hf O O Hf O O O Nd Nd Mo O O O O O O O O Nd O Nd Mo Nd O O O Nd", "tags": "10000011001001100010110110111100101010111001000100110000111000100000101021221112222212211222121221111221111112211112122111212222222222111122111111111111111111111111111", "positions_angstrom": [[8.459, 9.217, 9.689], [5.124, 1.172, 6.295], [5.323, 3.706, 8.633], [8.865, 1.651, 5.998], [7.66, 2.62, 6.517], [10.136, 1.412, 6.968], [7.847, 1.239, 12.392], [3.634, 0.628, 10.384], [8.237, 4.099, 6.264], [4.528, 6.225, 8.639], [1.468, 6.117, 14.354], [8.641, 9.618, 8.125], [7.549, 8.554, 5.273], [3.501, 1.134, 11.914], [2.838, 2.678, 12.037], [0.167, 6.698, 8.659], [8.772, 8.165, 7.423], [3.753, 8.69, 9.1], [2.878, 9.998, 9.476], [9.89, 0.076, 7.846], [9.192, 4.202, 10.027], [5.012, 1.189, 12.523], [0.75, 8.021, 7.863], [2.074, 6.623, 12.934], [1.276, 9.595, 11.976], [2.434, 0.303, 8.158], [7.55, 8.127, 10.489], [7.802, 6.492, 10.324], [2.26, 3.906, 11.053], [3.404, 4.433, 10.085], [5.025, 7.752, 8.683], [9.002, 6.321, 5.454], [6.251, 1.73, 10.308], [10.246, 2.674, 7.996], [9.493, 1.231, 12.017], [6.013, 2.256, 8.83], [1.331, 8.063, 12.553], [3.163, 4.462, 7.235], [10.111, 2.935, 9.621], [1.76, 5.094, 12.084], [7.373, 8.372, 12.038], [3.552, 1.296, 5.914], [1.809, 5.321, 6.933], [2.442, 0.103, 12.639], [9.44, 5.14, 6.483], [1.423, 5.681, 8.486], [2.34, 0.419, 6.549], [9.117, 5.638, 10.811], [8.935, 7.883, 5.814], [7.305, 10.165, 7.4], [1.607, 9.529, 10.381], [10.323, 10.316, 12.223], [4.047, 4.688, 8.627], [1.264, 8.144, 6.313], [5.156, 1.198, 7.933], [0.493, 4.634, 6.213], [6.035, 8.11, 9.868], [6.382, 1.912, 11.91], [9.59, 1.622, 10.425], [9.471, 5.82, 7.96], [0.996, 1.225, 6.143], [10.416, 8.448, 5.41], [9.002, 5.37, 12.382], [2.024, 6.709, 6.067], [6.22, 2.295, 5.805], [6.49, 9.203, 6.352], [7.465, 2.416, 8.121], [5.609, 8.139, 7.207], [10.304, 6.68, 10.24], [2.268, 9.375, 6.026], [1.102, 3.254, 10.174], [5.518, 10.246, 5.617], [4.432, 5.024, 24.677], [5.684, 3.385, 18.901], [6.916, 10.273, 22.909], [8.391, 3.274, 24.296], [9.402, 6.767, 20.672], [2.424, 6.897, 18.752], [0.309, 3.282, 19.213], [1.666, 3.27, 22.911], [4.434, 8.522, 24.674], [6.913, 3.275, 22.914], [9.638, 3.282, 22.709], [4.434, 1.523, 24.674], [0.338, 5.17, 21.047], [5.801, 5.024, 23.204], [4.391, 10.276, 22.717], [8.239, 1.461, 20.747], [5.414, 5.312, 17.173], [1.666, 6.77, 22.913], [1.992, 1.518, 24.724], [9.686, 1.526, 24.663], [0.656, 1.573, 17.304], [0.553, 5.021, 23.196], [0.283, 8.494, 21.013], [7.246, 8.525, 24.725], [1.991, 5.018, 24.726], [0.304, 1.491, 21.047], [8.622, 9.69, 15.538], [5.481, 1.451, 21.082], [9.79, 10.479, 17.182], [0.556, 8.52, 23.193], [4.388, 6.776, 22.718], [8.309, 5.053, 20.422], [8.522, 5.091, 17.327], [5.598, 8.745, 20.951], [7.093, 4.904, 18.733], [0.445, 8.804, 17.12], [4.149, 10.335, 20.459], [0.556, 1.52, 23.193], [7.247, 1.523, 24.724], [8.251, 8.494, 20.593], [8.206, 10.126, 18.534], [9.262, 10.303, 20.678], [4.552, 3.222, 20.593], [1.992, 8.522, 24.724], [3.059, 4.514, 19.96], [6.915, 6.773, 22.914], [1.669, 10.271, 22.908], [9.765, 3.339, 17.277], [10.386, 6.804, 18.956], [2.955, 8.675, 20.67], [9.685, 5.026, 24.67], [9.306, 3.157, 20.627], [9.686, 8.522, 24.665], [8.392, 6.772, 24.297], [4.386, 3.279, 22.719], [9.639, 6.775, 22.708], [7.244, 5.023, 24.727], [3.137, 3.27, 24.303], [8.392, 10.272, 24.294], [5.803, 1.523, 23.202], [9.642, 10.274, 22.708], [3.138, 10.27, 24.3], [6.889, 8.212, 17.096], [1.42, 1.415, 19.263], [2.585, 10.291, 18.841], [1.362, 5.197, 19.204], [3.138, 6.77, 24.303], [5.804, 8.524, 23.202], [6.756, 8.715, 19.216], [0.984, 4.734, 17.283], [8.693, 1.697, 16.632], [1.469, 8.609, 19.254], [8.437, 6.9, 15.035], [6.154, 2.864, 15.903], [6.078, 8.369, 14.385], [8.224, 3.742, 13.83], [0.008, 6.618, 16.338], [5.258, 4.367, 15.711], [6.429, 3.435, 12.376], [5.576, 4.9, 21.124], [6.44, 6.758, 19.199], [6.16, 5.264, 14.452], [3.094, 1.748, 20.298], [5.39, 10.168, 18.826], [3.587, 4.017, 15.274], [0.079, 10.343, 19.157], [5.878, 6.717, 12.563], [10.01, 3.981, 15.319], [1.418, 3.683, 14.254], [7.472, 8.313, 15.441], [4.248, 6.701, 20.35], [8.3, 3.093, 18.801], [3.65, 6.806, 12.745], [10.118, 2.391, 12.966], [6.724, 1.499, 18.054]]}, "structure_after_r2SCAN": {"cell_angstrom": [10.5, 10.5, 30.0], "elements": "O Si O O Si Si O O O O O Si O Si O Si O O Si O O O O Si Si O Si O Si O Si O O O Si Si O O Si O O O Si O Si O Si Si Si O O O Si Si O O O Si O O O O O O O Si O O O O O O O O O Hf Hf O O O O O O O O Hf O O O O O O O Hf O O O O O O Hf Hf O O O O Hf O Hf Hf O O O Hf Hf O O O O Hf O O O Hf O Hf O O O Hf Hf Hf O Hf O Hf O Hf Hf Hf Hf O O Hf O O O Nd Nd Mo O O O O O O O O Nd O Nd Mo Nd O O O Nd", "tags": "10000011001001100010110110111100101010111001000100110000111000100000101021221112222212211222121221111221111112211112122111212222222222111122111111111111111111111111111", "positions_angstrom": [[8.473, 9.217, 9.683], [5.124, 1.172, 6.295], [5.323, 3.706, 8.633], [8.865, 1.651, 5.998], [7.66, 2.62, 6.517], [10.136, 1.412, 6.968], [7.906, 1.262, 12.377], [3.659, 0.632, 10.372], [8.237, 4.099, 6.264], [4.528, 6.225, 8.639], [1.685, 6.182, 14.307], [8.641, 9.618, 8.125], [7.549, 8.554, 5.273], [3.54, 1.106, 11.914], [2.881, 2.651, 12.045], [0.167, 6.698, 8.659], [8.772, 8.165, 7.423], [3.753, 8.69, 9.1], [2.892, 10.006, 9.472], [9.89, 0.076, 7.846], [9.201, 4.183, 10.0], [5.053, 1.145, 12.518], [0.75, 8.021, 7.863], [2.241, 6.63, 12.849], [1.322, 9.575, 11.954], [2.434, 0.303, 8.158], [7.56, 8.132, 10.477], [7.788, 6.484, 10.332], [2.29, 3.866, 11.065], [3.406, 4.408, 10.074], [5.025, 7.752, 8.683], [9.002, 6.321, 5.454], [6.264, 1.746, 10.311], [10.246, 2.674, 7.996], [9.563, 1.196, 12.005], [6.013, 2.256, 8.83], [1.45, 8.031, 12.466], [3.163, 4.462, 7.235], [10.133, 2.921, 9.625], [1.83, 5.067, 12.097], [7.424, 8.394, 12.023], [3.552, 1.296, 5.914], [1.809, 5.321, 6.933], [2.49, 0.066, 12.622], [9.44, 5.14, 6.483], [1.423, 5.681, 8.486], [2.34, 0.419, 6.549], [9.101, 5.607, 10.81], [8.935, 7.883, 5.814], [7.305, 10.165, 7.4], [1.607, 9.556, 10.353], [10.357, 10.264, 12.218], [4.047, 4.688, 8.627], [1.264, 8.144, 6.313], [5.156, 1.198, 7.933], [0.493, 4.634, 6.213], [6.053, 8.117, 9.846], [6.408, 1.908, 11.916], [9.635, 1.59, 10.414], [9.471, 5.82, 7.96], [0.996, 1.225, 6.143], [10.416, 8.448, 5.41], [8.943, 5.296, 12.359], [2.024, 6.709, 6.067], [6.22, 2.295, 5.805], [6.49, 9.203, 6.352], [7.465, 2.416, 8.121], [5.609, 8.139, 7.207], [10.288, 6.662, 10.238], [2.268, 9.375, 6.026], [1.119, 3.24, 10.187], [5.518, 10.246, 5.617], [4.88, 5.038, 24.298], [6.023, 3.282, 18.564], [7.364, 10.287, 22.531], [8.839, 3.288, 23.918], [9.868, 6.769, 20.29], [2.925, 6.935, 18.435], [0.7, 3.318, 18.871], [2.114, 3.284, 22.532], [4.882, 8.536, 24.295], [7.361, 3.288, 22.535], [10.086, 3.296, 22.33], [4.882, 1.537, 24.295], [0.844, 5.266, 20.647], [6.249, 5.038, 22.825], [4.839, 10.289, 22.338], [8.692, 1.443, 20.52], [5.641, 5.278, 17.072], [2.114, 6.784, 22.534], [2.44, 1.532, 24.345], [10.134, 1.54, 24.284], [0.941, 1.643, 16.9], [1.0, 5.035, 22.817], [0.712, 8.522, 20.679], [7.694, 8.539, 24.346], [2.439, 5.032, 24.347], [0.749, 1.438, 20.617], [8.362, 10.095, 15.268], [5.858, 1.46, 20.727], [10.012, 10.577, 16.727], [1.004, 8.533, 22.815], [4.835, 6.79, 22.34], [8.774, 5.054, 20.163], [8.824, 5.209, 17.25], [6.005, 8.769, 20.587], [7.363, 4.884, 18.643], [0.321, 8.914, 16.244], [4.581, 10.382, 20.094], [1.004, 1.534, 22.814], [7.694, 1.536, 24.345], [8.71, 8.49, 20.172], [8.563, 10.27, 18.216], [9.718, 10.304, 20.273], [4.898, 3.216, 20.223], [2.44, 8.536, 24.346], [3.488, 4.583, 19.604], [7.363, 6.787, 22.536], [2.116, 10.285, 22.529], [10.026, 3.454, 17.014], [10.883, 6.902, 18.554], [3.387, 8.695, 20.402], [10.132, 5.04, 24.291], [9.714, 3.126, 20.285], [10.134, 8.536, 24.286], [8.84, 6.786, 23.919], [4.834, 3.293, 22.34], [10.087, 6.788, 22.33], [7.692, 5.037, 24.348], [3.585, 3.283, 23.924], [8.84, 10.286, 23.916], [6.251, 1.537, 22.824], [10.09, 10.288, 22.33], [3.586, 10.284, 23.922], [7.24, 8.204, 16.851], [1.781, 1.389, 18.806], [3.002, 10.261, 18.479], [1.813, 5.233, 18.778], [3.586, 6.783, 23.924], [6.252, 8.538, 22.823], [7.159, 8.765, 18.874], [1.341, 4.724, 16.871], [8.978, 1.921, 16.181], [1.968, 8.604, 19.025], [8.713, 7.244, 14.65], [6.4, 2.87, 15.668], [6.065, 8.287, 14.293], [8.358, 3.525, 13.781], [0.035, 6.64, 16.045], [5.5, 4.397, 15.578], [6.443, 3.412, 12.42], [6.068, 4.878, 20.667], [6.788, 6.799, 18.923], [6.472, 5.318, 14.404], [3.477, 1.774, 19.822], [5.794, 10.227, 18.466], [3.832, 4.09, 15.101], [0.499, 10.254, 18.668], [6.061, 6.644, 12.558], [10.096, 4.261, 15.107], [1.619, 3.858, 14.293], [7.587, 8.485, 15.149], [4.689, 6.724, 20.01], [8.617, 3.051, 18.528], [3.806, 6.748, 12.588], [10.212, 2.337, 12.955], [7.064, 1.525, 17.583]]}, "notes_on_the_results": {"known_limit": "Where our DFT code holds a lanthanide's 4f shell in the core, it uses pslibrary's PAW files with an added f projector. That projector was set by agreement with VASP, so a repeat in VASP isn't wholly independent. "}, "run_times": ["melt and quench of 2 cells with the learned potential PET-MAD, 64 runs (167 atoms): 3,159 to 6,174 s each on 4 vCPUs (AMD EPYC).", "r²SCAN relaxation in our DFT code, 128 runs (167 atoms): 173 to 892 s each on 16 vCPUs (AMD EPYC, Intel Xeon).", "HSE06 single point in our DFT code, 4 runs (167 atoms): 528 to 905 s each on 16 vCPUs (AMD EPYC)."]}